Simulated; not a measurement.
{"title": "Zn(CH₃)₂(g) → ZnCH₃* + CH₃*, at two bonded surface atoms (bare Al and bare Sb) on AlSb(110)", "sort": "dissociative adsorption", "process": "epitaxy on AlSb from the vapour, or its doping, pretreatment or contamination", "equation": "Zn(CH₃)₂(g) → ZnCH₃* + CH₃*", "surface": "AlSb(110): unreconstructed, and the face of cleavage rather than the usual one of growth. It is clean. The site is two bonded surface atoms (Al and Sb), which are bare. In the equation, * marks a group on the surface.", "molecules": ["dimethylzinc"], "series": [{"series": "dissociative adsorption, as the crystal changes (reaction: Zn(CH₃)₂(g) → ZnCH₃* + CH₃*; face: (110); cover of the other sites: none; site: two bonded surface atoms)", "what_changes": "the crystal", "here": "AlSb, at two bonded surface atoms (bare Al and bare Sb)"}, {"series": "dissociative adsorption, as the reaction changes (crystal: AlSb; face: (110); cover of the other sites: none; at two bonded surface atoms (bare Al and bare Sb))", "what_changes": "the reaction", "here": "Zn(CH₃)₂(g) → ZnCH₃* + CH₃*"}], "method": {"slab": "The slab has 5 atomic layers, and was built at the bulk's r²SCAN+rVV10 lattice constants. Its lowest layer is held, as is the underside's ending of H. The top's reconstruction and cover were chosen, and weren't tested against others. For this record DFT relaxed all but the 24 held atoms of the slab's 72 (Al₃₀Sb₃₀H₁₂), in a periodic cell of 13.06 by 12.32 Å at 90° (1.61 nm²) that is 27.5 Å high.", "dft": "Plane-wave PAW DFT in our DFT code, with a cutoff of 510 eV (around which the plane waves fade out), a 2×2 mesh of k-points shifted from Γ by 0.5 and 0.5 of a step, Gaussian smearing of 0.02 eV and a dipole correction. Each gas is one molecule in a box, at the same cutoff. Structures were converged on r²SCAN+rVV10's own forces, to 0.03 eV/Å unless a doubt says otherwise, by our optimiser, in which a learned potential only chooses the next point. Each energy is then a single point with a search for lower electronic states, magnetic ones included. The values in HSE06-D3(BJ), rev-vdW-DF2, RPBE and ωB97M-V are such single points on r²SCAN+rVV10's structures, and not those methods' own minima or saddles. RPBE has no dispersion term, so can put a state that dispersion binds, as it does a large adsorbed molecule, far too high.", "search": "Paths were searched with the potential PET-MAD (PET-MAD-S 1.6, learned from r²SCAN without spin), with D3(BJ) added. From 2 choices of reacting atoms it relaxed 80 poses with the bonds half made, tried to climb from 16 of them to saddles, and drove the bonds from 10 other starts, and found 6 paths, repeats included. The choices were of these sorts: ZnCH₃ goes to the Al atom and CH₃ to the Sb atom; ZnCH₃ goes to the Sb atom and CH₃ to the Al atom. One of the lowest paths was then tried in DFT. A lower path, or another reaction altogether, may exist. Any barrier between the gas and the path's start wasn't searched for in DFT.", "zero_point_terms": "They are harmonic, from the vibrations of 15 atoms at and around the reacting bonds, with all the others held. Each is for r²SCAN+rVV10's own states, and needn't suit a method whose value is between others."}, "known_errors": ["This sort of step missed our check against measurements. Against 3 measured activation energies of hydrides' and HCl's sticking on Si(001) and Ge(001), with zero-point terms added and the lowest of our mechanisms for each, r²SCAN+rVV10 was off by 0.33 eV on average (98% of their mean size), and too low in each. On the same structures the error was 0.26 eV (77%) in HSE06-D3(BJ), 0.21 eV (62%) in rev-vdW-DF2, 0.19 eV (57%) in RPBE. An apparent activation energy of sticking is only a rough measure of the saddle's energy from the gas.", "In 94 random steps of this kind, a second search with two to four times the tries found a path more than 0.1 eV lower, or one with no barrier, in 6, where barriers averaged 1.0 eV. Six slower ones hadn't ended, and neither search can find a mechanism that wasn't among its routes.", "On our structures, mostly of non-metals, VASP's single points repeated 133 of r²SCAN+rVV10's barriers to 0.008 eV on average (1% of their mean size), and 159 reaction energies to 0.012 eV (1%). A finer k-mesh moved such values by under 0.01 eV on average (under 1%), and by 0.17 eV at most.", "Energies are electronic ones, extrapolated to no smearing, with no zero-point, thermal or entropy terms and no spin–orbit coupling. They hold for this slab and coverage, and the slab's size wasn't varied for this case."], "reacting_bonds": {"site_and_mechanism": "ZnCH₃ goes to the Sb atom and CH₃ to the Al atom", "bonds_to_form": ["Zn73–Sb4", "C74–Al8"], "bonds_to_break": ["Zn73–C74"]}, "outcome": "No barrier was found along this path. DFT followed it downhill to the reacted state. It starts 0.32 eV below the reactants apart, with the gas's nearest atom 3.2 Å from one of the surface's. The gas can also stay whole, as the adsorbed complex, and the barrier from that is unknown.", "values": [{"quantity": "barrier from the path's start to its end", "definition": "No saddle was found, in r²SCAN+rVV10. The other methods didn't test that.", "eV": {"r²SCAN+rVV10": 0.0}}, {"quantity": "adsorption energy", "definition": "The energy of the adsorbed complex less that of the reactants apart. It's negative where the gas binds, before it reacts. Only places near the reacting sites were searched.", "eV": {"r²SCAN+rVV10": -1.11, "HSE06-D3(BJ)": -1.25, "rev-vdW-DF2": -0.69, "RPBE": 0.16, "ωB97M-V": -1.04}, "agreement": "The slab's 4 methods with dispersion agree on the sign, and span 0.56 eV, or 50% of r²SCAN+rVV10's value. RPBE, without dispersion, has the opposite sign to r²SCAN+rVV10.", "zero_point_term_to_add_eV": {"r²SCAN+rVV10": 0.03}}, {"quantity": "reaction energy", "definition": "The energy of the path's end less that of the reactants apart. It's negative where the step releases energy. The product is the minimum in which this path ends, and may not be the lowest.", "eV": {"r²SCAN+rVV10": -1.5, "HSE06-D3(BJ)": -1.73, "rev-vdW-DF2": -1.29, "RPBE": -0.6, "ωB97M-V": -1.62}, "agreement": "The slab's 4 methods with dispersion agree on the sign, and span 0.44 eV, or 29% of r²SCAN+rVV10's value. RPBE, without dispersion, has the same sign as r²SCAN+rVV10.", "zero_point_term_to_add_eV": {"r²SCAN+rVV10": 0.03}}], "states": {"about": "All of these are r²SCAN+rVV10's, unless a key names another method. An atom's number is its place in the cell, and a bonded neighbour is any atom within about 1.3 times the sum of the covalent radii, which at a saddle can be a mere contact. Energies count from the surface before the step, with any arriving gas far away. A slab's gap and edges are those of the whole thin slab at its k-points, surface states and underside included, so they aren't the material's own. Those points omit Γ, so they can overstate even the slab's gap, and serve only to compare states. Where a molecule has no bound empty level, its LUMO is a state of its box. The dipole is the whole cell's, and is positive where its positive end is on top.", "in_order": [{"state": "the surface before the step", "is": "a minimum", "bonded_neighbours_Å": {"Sb4": "Al7 2.64, Al8 2.64, Al16 2.68", "Al8": "Sb20 2.63, Sb5 2.64, Sb4 2.64"}, "bader_charges_e": {"Sb4": -1.59, "Al8": 1.65}, "gap_eV": {"r²SCAN+rVV10": 1.44, "HSE06-D3(BJ)": 1.76}, "band_edges_from_the_vacuum_eV": {"r²SCAN+rVV10": {"highest_filled": -5.35, "lowest_empty": -3.91}, "HSE06-D3(BJ)": {"highest_filled": -5.51, "lowest_empty": -3.74}}, "dipole_e_Å": 0.14}, {"state": "the arriving gas", "is": "a molecule of ZnC₂H₆", "lengths_Å": {"Zn73–C74": 1.91}, "bonded_neighbours_Å": {"Zn73": "C78 1.91, C74 1.91", "C74": "H77 1.09, H75 1.09, H76 1.09, Zn73 1.91"}, "bader_charges_e": {"Zn73": 0.8, "C74": -0.37}, "homo_lumo_gap_eV": {"r²SCAN+rVV10": 5.88, "HSE06-D3(BJ)": 6.15}}, {"state": "the adsorbed complex", "is": "a minimum off the path, the lowest that was found with the gas whole, which may lie at another site", "energy_eV": -1.11, "lengths_Å": {"Zn73–C74": 2.04, "Zn73–Sb4": 2.69, "Zn73–Al8": 2.58}, "bonded_neighbours_Å": {"Sb4": "Al16 2.64, Al8 2.74, Al7 2.74, Zn73 2.69", "Al8": "C78 2.32, Zn73 2.58, Sb5 2.67, Sb20 2.67, Sb4 2.74", "Zn73": "C74 2.04, C78 2.04, Al8 2.58, Al7 2.58, Sb4 2.69", "C74": "H76 1.09, H77 1.09, H75 1.10, Zn73 2.04, Al7 2.32"}, "bader_charges_e": {"Sb4": -1.49, "Al8": 1.83, "Zn73": 0.63, "C74": -0.64, "sum over the atoms from the gas": -0.47}, "gap_eV": {"r²SCAN+rVV10": 1.55, "HSE06-D3(BJ)": 1.88}, "dipole_e_Å": 0.49, "other_bonds_since_the_reactants": "Al7–Zn73, Al7–C74, Al8–Zn73 and Al8–C78 formed"}, {"state": "the path's start", "is": "no minimum, but the point from which DFT's free relaxation began, as the potential's search placed it", "energy_eV": -0.32, "lengths_Å": {"Zn73–Sb4": 4.08, "C74–Al8": 3.5, "Zn73–C74": 1.92}}, {"state": "the path's end", "is": "a minimum", "energy_eV": -1.5, "lengths_Å": {"Zn73–Sb4": 2.53, "C74–Al8": 1.96, "Zn73–C74": 5.5}, "bonded_neighbours_Å": {"Sb4": "Zn73 2.53, Al7 2.64, Al16 2.68, Al8 2.79", "Al8": "C74 1.96, Sb5 2.68, Sb20 2.70, Sb4 2.79", "Zn73": "C78 1.93, Sb4 2.53", "C74": "H76 1.09, H77 1.09, H75 1.09, Al8 1.96"}, "bader_charges_e": {"Sb4": -1.45, "Al8": 2.01, "Zn73": 0.59, "C74": -0.75, "sum over the atoms from the gas": -0.53}, "gap_eV": {"r²SCAN+rVV10": 1.5, "HSE06-D3(BJ)": 1.83}, "dipole_e_Å": 0.3}]}, "structures": {"about": "Positions in Å of the reacting groups and the atoms that hold them, with the vacuum along +z. The slab is periodic in its plane, so two bonded atoms may be printed a cell apart. The minima and saddles are r²SCAN+rVV10's.", "the path's start": "Sb4 2.18 4.35 16.40; Sb5 6.53 4.34 16.39; Al7 0.00 5.63 15.61; Al8 4.36 5.67 15.67; Al16 2.18 3.06 14.04; Sb20 4.36 7.66 13.94; Zn73 3.89 6.00 19.72; C74 4.30 7.53 18.63; H75 5.26 7.45 18.11; H76 3.53 7.77 17.89; H77 4.37 8.40 19.29; C78 3.49 4.63 20.98; H79 3.59 5.02 22.00; H80 2.47 4.25 20.86; H81 4.17 3.78 20.89", "the path's end": "Sb4 2.21 4.57 16.04; Sb5 6.54 4.27 16.40; Al7 -0.12 5.69 15.52; Al8 4.55 6.06 16.26; Al16 2.19 3.00 13.87; Sb20 4.37 7.55 14.00; Zn73 1.10 2.72 17.36; C74 4.35 7.12 17.89; H75 5.21 7.79 18.02; H76 3.45 7.75 17.87; H77 4.29 6.47 18.77; C78 0.24 1.34 18.41; H79 -0.03 1.77 19.38; H80 -0.68 1.00 17.94; H81 0.90 0.49 18.58"}, "run_times": ["relaxations with the learned potential PET-MAD and D3(BJ) (72 atoms): 22 s on 8 vCPUs (AMD EPYC).", "search for the step's paths with the learned potential PET-MAD and D3(BJ) (81 atoms): 1,376 s on 16 vCPUs (AMD EPYC).", "r²SCAN+rVV10 relaxation in our DFT code, with the learned potential PET-MAD choosing the steps, 3 runs (72 to 81 atoms): 45 to 829 s each on 16 vCPUs (AMD EPYC, Intel Xeon).", "r²SCAN+rVV10 single point in our DFT code, with a search for lower electronic states, 5 runs (72 to 81 atoms): 102 to 569 s each on 16 vCPUs (AMD EPYC, AMD EPYC 9755, Intel Xeon, Intel Xeon 6975P-C).", "r²SCAN+rVV10 relaxation of a molecule in our DFT code, with the learned potential PET-MAD choosing the steps (9 atoms): 16 s on 8 vCPUs (AMD EPYC).", "r²SCAN+rVV10 single point of a molecule in our DFT code, with a search for lower electronic states (9 atoms): 17 s on 8 vCPUs (AMD EPYC).", "r²SCAN+rVV10 search for saddles and their ends in our DFT code, with the learned potential PET-MAD choosing the steps (81 atoms): 542 s on 16 vCPUs (AMD EPYC).", "rev-vdW-DF2 single point of a molecule in our DFT code, with a search for lower electronic states (9 atoms): 94 s on 8 vCPUs (Intel Xeon).", "RPBE single point of a molecule in our DFT code, with a search for lower electronic states (9 atoms): 56 s on 8 vCPUs (Intel Xeon).", "HSE06-D3(BJ) single point of a molecule in our DFT code, with a search for lower electronic states (9 atoms): 121 s on 8 vCPUs (Intel Xeon).", "ωB97M-V single point of a molecule in our DFT code, with a search for lower electronic states (9 atoms): 247 s on 8 vCPUs (Intel Xeon).", "rev-vdW-DF2 single point in our DFT code, with a search for lower electronic states (72 atoms): 94 s on 16 vCPUs (AMD EPYC).", "RPBE single point in our DFT code, with a search for lower electronic states (72 atoms): 68 s on 16 vCPUs (Intel Xeon).", "HSE06-D3(BJ) single point in our DFT code, with a search for lower electronic states (72 atoms): 21 s on one H100.", "ωB97M-V single point in our DFT code, with a search for lower electronic states (72 atoms): 64 s on one H100.", "rev-vdW-DF2 single points on 2 structures in our DFT code, with a search for lower electronic states (81 atoms): 144 s on 16 vCPUs (AMD EPYC).", "RPBE single points on 2 structures in our DFT code, with a search for lower electronic states (81 atoms): 112 s on 16 vCPUs (AMD EPYC).", "HSE06-D3(BJ) single points on 2 structures in our DFT code, with a search for lower electronic states (81 atoms): 2,073 s on 16 vCPUs (AMD EPYC 9755).", "ωB97M-V single points on 2 structures in our DFT code, with a search for lower electronic states (81 atoms): 6,817 s on 16 vCPUs (AMD EPYC).", "r²SCAN+rVV10 force constants by finite differences in our DFT code, 3 runs (72 to 81 atoms): 1,170 to 2,886 s each on 16 vCPUs (Intel Xeon).", "r²SCAN+rVV10 force constants by finite differences in our DFT code (9 atoms): 778 s on 8 vCPUs (Intel Xeon)."]}